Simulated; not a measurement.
{"formula": "Ni3Cu", "space_group": "Pm-3m", "property": "dilute substitutional solute", "of": {"solute": "Sn"}, "method": {"name": "r²SCAN supercell, relaxed in a fixed cell and corrected for its strain", "program": "dft", "known_error": "In pure non-magnetic metals, plain r²SCAN missed 22 measured heats of solution by 0.13 eV on average and up to 0.5, 32 changes of volume by 0.6 Å³ and up to 3.8, with transition metals' the worst, and 18 bindings with a vacancy by 0.07 eV and up to 0.2, and all three heats at saturation were 0.3 to 0.7 eV too high; no compound was checked; no magnet was checked in this functional."}, "notes": ["One atom of Sn took the place of one of Cu or Ni in a ferromagnetic supercell of 64 atoms that repeats every 9.9 Å, and the atoms were relaxed in the fixed cell. Each of two unlike sites was calculated.", "No site between the atoms was calculated. Each relaxation kept its starting symmetry, so a lower form with less would have been missed. Zero-point motion and the entropy of vibrations are left out.", "The remaining notes are on the crystal's structure and ground state.", "r²SCAN can give a metal moments that are too large, or that the real one lacks, and can choose the wrong order."], "caution": "Some of these results are doubtful; see the notes after them.", "structure": {"cell": {"a": 3.497}, "sites": [["Ni", "3c", 0, 0.5, 0.5], ["Cu", "1a", 0, 0, 0]], "relaxed_in": "r²SCAN", "starting_structure": "an ordered model of a disordered alloy, made by putting other elements into a structure from the Materials Project or the Crystallography Open Database and relaxing it with the learned potential PET-OMat"}, "values": {"replaces": "Cu", "heat_of_solution_from_its_element_eV": -0.28, "chemical_potential_of_the_replaced_atom_for_that_heat_from_its_element_eV": 0.0, "heat_of_solution_at_saturation_eV": 0.25, "change_of_volume_Å3_per_solute_atom": 7.8}, "ground_state": {"method": "r²SCAN", "program": "dft", "energy_above_hull_meV_per_atom": 54, "magnetic_order": "ferromagnetic"}, "notes_on_the_results": {"notes": ["Its heat of solution on Cu is −0.28 eV, counted from grey Sn (space group Fd-3m), so dissolving it gives off heat. That is for the growth of the host that favours the solute most, with a chemical potential, counted from the element at 0 K, of 0.00 eV for Cu, in equilibrium with elemental Ni. It would be 0.09 eV on Ni, in the growth that favours each. At saturation the heat on Cu is 0.25 eV, with chemical potentials, counted from the elements at 0 K, of −0.54 eV for Sn and 0.00 eV for Cu, in equilibrium with elemental Ni and solid Ni₃Sn₂ from the Materials Project. The higher that is, the less dissolves. The host lies 54 meV per atom above its competing phases, which set the chemical potentials. Its own atoms' are on average that much higher, and one element's may be several times that, which would shift the heats. r²SCAN puts grey tin about 0.1 eV too low beside the metal, which raises a heat that is counted from it.", "Relaxing moves the nearest atoms: 12 Ni by 0.06 Å outwards on average. By the cell's stress and the host's bulk modulus, each atom of Sn would swell the crystal by 7.8 Å³, or 73% of a mean atom's volume. For the fixed cell's strain, 0.04 eV has been taken off its energy there. For so large a misfit, larger cells changed the heats by up to 0.2 eV in our tests. The Sn has next to no moment. It changes the crystal's net moment by −1.58 μB.", "The remaining notes are on the crystal's structure and ground state.", "Another structure of this formula, one from Alexandria in space group R-3m, lies 28 meV per atom below the crystal."]}, "run_times": {"this_property": ["Choice of a supercell: 2 s on 16 vCPUs (Intel Xeon).", "r²SCAN single point, 3 runs (4 atoms, 3,456 k-points, spin-polarised): 11 to 12 s each on 4 vCPUs, summing to 35 s.", "r²SCAN single point, 2 runs (64 atoms, 6×6×6 k-mesh, spin-polarised): 2.4 to 3.7 min each on 16 vCPUs (AMD EPYC).", "r²SCAN relaxation in a fixed cell, 4 runs (64 atoms, 3×3×3 k-mesh, spin-polarised): from 46 s to 94 s (both of those: 5 steps) on 16 vCPUs (AMD EPYC), summing to 4.5 min.", "Together these used 2.9 vCPU-hours.", "Its runs, timed or not, include those on the perfect crystal, but not any shared ones behind its elements' energies and its competing phases."]}}